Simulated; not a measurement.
{"formula": "UFe3B2", "space_group": "P6/mmm", "property": "relaxed structure and formation energy", "method": {"name": "r²SCAN", "program": "dft", "known_error": "On compounds of Pa to Cm in our tests, with or without rVV10, it missed over 50 measured formation enthalpies by 0.07 to 0.08 eV per atom and 147 volumes by 2.2% on average."}, "notes": ["A learned potential took the relaxation's first steps, and DFT finished it. No distortion of lower symmetry was looked for, except any that an order of spins or orbitals brings, so the crystal may be unstable against one.", "The values with spin–orbit coupling rest on a further run, with no atom moved and the spins started along c. All the others leave it out. With Pa to Cm we haven't tested the coupling's effect on the formation energy, which can differ much between functionals.", "The hull is built from a list of measured and predicted phases of these elements, in the same method. Most of those were relaxed by a learned potential and then loosely by DFT, which in a few left the potential's cell as it was.", "In our tests the cohesive energies of 22 transition metals missed by 0.4 eV per atom on average, and a compound carries its elements' errors in proportion.", "In our tests the cohesive energies of Th to Cm missed by up to 1 eV per atom.", "The states at the Fermi level are averaged over about 0.1 eV.", "Our list of phases has no other structure of this formula, so none was compared.", "r²SCAN puts the magnetic metals Cr, Fe and Co too low in energy beside many of their compounds, so one that has been made can seem unstable, most of all where that element is among its competing phases. In our tests, the formation energies of CoSb, Co₂P, Zr₂Co, HfCo₂, FeGe, FeSi and Cr₃Si lay about 0.1 to 0.2 eV per atom above measured ones, but those of Pt's alloys with Cr or Fe (CrPt₃, FePt, FePt₃ and Fe₃Pt) lay about as far below.", "A partly filled 5f shell has several states in r²SCAN, and a calculation can end in one that is up to 0.1 eV per atom above the lowest, with another gap and another ranking of the magnetic orders. In our tests, r²SCAN's volumes for metals with moments on uranium ran from 4% too small to 7% too large.", "The moments on uranium are the spins alone, without the orbital moment, which opposes the spin and is usually as large or larger. The real moments on uranium, and their order, may be quite different, and in many such metals they vanish.", "Uranium has no stable isotope, so this crystal is radioactive.", "DFT can miss strong correlation in the 5f bands of uranium, so the real states at the Fermi level may be quite different.", "r²SCAN can give a metal moments that are too large, or that the real one lacks, and can choose the wrong order."], "values": {"formation_energy_eV_per_atom": -0.238, "energy_above_hull_meV_per_atom": 60, "cohesive_energy_eV_per_atom": 5.55, "band_gap_eV": 0.0, "states_at_fermi_level_per_eV_per_atom": 0.63, "unenhanced_sommerfeld_coefficient_mJ_per_K2_per_mol_of_atoms": 1.5, "density_g_per_cm3": 10.86, "volume_Å3_per_atom": 10.88, "magnetic_order": "ferrimagnetic", "kind_of_order_is_decided_in_this_method": true, "net_moment_μB_per_formula_unit": 1.23, "formation_energy_with_spin_orbit_eV_per_atom": -0.26, "band_gap_with_spin_orbit_eV": 0.0, "states_at_fermi_level_with_spin_orbit_per_eV_per_atom": 0.64, "dimensions_of_bonding": 3, "is_polar": false, "nearest_neighbours_Å": {"Fe–B": 2.08, "U–B": 2.9}, "neighbours": {"U": "6 B at 2.90 Å, 12 Fe at 2.92 Å and 2 U at 3.00 Å", "Fe": "4 B at 2.08 Å, 4 Fe at 2.51 Å and 4 U at 2.92 Å", "B": "6 Fe at 2.08 Å and 3 U at 2.90 Å [BFe₆U₃ tricapped trigonal prism]"}, "lowest_mixture_of_other_formulas": [{"formula": "UB2", "space_group": "P6/mmm", "share_of_atoms": 0.5, "formation_energy_eV_per_atom": -0.597, "structure_is_from": "the Materials Project"}, {"formula": "Fe", "share_of_atoms": 0.5}], "energy_above_that_mixture_meV_per_atom": 60}, "measured": ["Measured at an unlisted temperature: a = 5.051 Å and c = 2.997 Å (Dopovidi Akademii Nauk Ukrains'koi RSR, Seriya A: Fiziko-Tekhnichni ta Matematichni Nauki, page 10219, 1974; COD 1510697). The relaxed volume is 1.4% smaller.", "Measured: volume 11.04 Å³/atom (diffraction)."], "structure": {"cell": {"a": 5.016, "c": 2.997}, "sites": [["U", "1a", 0, 0, 0], ["Fe", "3g", 0.5, 0, 0.5], ["B", "2c", "1/3", "2/3", 0]], "relaxed_in": "r²SCAN", "before_relaxation": {"source": "a measured one from the Crystallography Open Database", "space_group": "P6/mmm", "cell": {"a": 5.051, "c": 2.997}, "sites": [["U", "1a", 0, 0, 0], ["Fe", "3g", 0.5, 0, 0.5], ["B", "2c", "1/3", "2/3", 0]]}}, "notes_on_the_results": {"notes": ["The formation energy is relative to α-U, ferromagnetic bcc Fe and α-rhombohedral B."]}, "run_times": {"relaxation_and_ground_state": ["r²SCAN single point, 24 runs: from 10 s (6 atoms, 896 k-points, light settings) to 7.3 min (12 atoms, 448 k-points, spin-polarised, light settings) on 4 vCPUs (AMD EPYC), summing to 28 min.", "r²SCAN single point, 10 runs (12 atoms, spin-polarised): from 32 s (448 k-points, light settings) to 1.7 min (512 k-points, light settings) on 16 vCPUs (AMD EPYC), summing to 9.4 min.", "r²SCAN relaxation, 5 runs (spin-polarised): from 32 s (6 atoms, 832 k-points, 5 steps) to 3.1 min (12 atoms, 850 k-points, 5 steps) on 16 vCPUs (AMD EPYC), summing to 5.5 min.", "r²SCAN relaxation (6 atoms, 637 k-points, spin-polarised, 9 steps): 2.2 min on 4 vCPUs (AMD EPYC).", "r²SCAN single point with band energies (6 atoms, 1,700 k-points, bands at 272 k-points, spin-polarised): 29 s on 16 vCPUs (AMD EPYC).", "r²SCAN single point with density of states (6 atoms, 360 k-points, 2,880-point k-mesh for the density of states, spin-polarised): 21 s on 4 vCPUs (AMD EPYC).", "r²SCAN+SOC single point with density of states (6 atoms, 360 k-points, 2,880-point k-mesh for the density of states): 41 s on 16 vCPUs (AMD EPYC).", "Together these used 6.3 vCPU-hours."]}}